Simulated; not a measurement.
{"formula": "CaZnOSe", "space_group": "Pca2_1", "property": "effective masses", "method": {"name": "r²SCAN without spin–orbit coupling or phonons, as the bare bands' conductivity masses, averaged over each edge's carriers at 300 K", "program": "The DFT code and BoltzTraP2 26.3.1", "known_error": "In our tests against HSE06 with spin–orbit coupling, r²SCAN's mean masses were 8% off for the electrons of 12 semiconductors and 13% off for the holes of nine, which were mostly too light."}, "notes": ["A carrier's mass is the harmonic mean over directions.", "The distance to the next band is the least at one k-point, among the states within 0.1 eV of the edge.", "Coordinates of k are in the reciprocal axes of the conventional cell.", "The remaining notes are on the crystal's structure and ground state.", "The gap in r²SCAN is typically 20 to 30% too narrow, by our tests."], "structure": {"cell": {"a": 6.797, "b": 7.148, "c": 6.52}, "sites": [["Ca", "4a", 0.1279, 0.0867, 0], ["Zn", "4a", 0.0519, 0.6439, 0.1051], ["O", "4a", 0.077, 0.1182, 0.659], ["Se", "4a", 0.1027, 0.6408, 0.7285]], "relaxed_in": "r²SCAN", "starting_structure": "a calculated one from the Open Quantum Materials Database"}, "values": {"electron_mass_mₑ": 0.26, "electron_masses_by_direction_mₑ": {"along c": 0.25, "along b": 0.25, "along a": 0.27}, "electron_density_of_states_mass_mₑ": 0.25, "effective_density_of_conduction_states_at_300_K_per_cm3": 3.2e+18, "conduction_bottom_at": "Γ", "distance_to_the_next_conduction_band_eV": 1.25, "hole_mass_mₑ": 1.9, "hole_masses_by_direction_mₑ": {"along c": 0.91, "along a": 2.2, "along b": 31}, "hole_density_of_states_mass_mₑ": 3.3, "effective_density_of_valence_states_at_300_K_per_cm3": 1.5e+20, "valence_top_at": "zone-boundary point k = (0, 0.5, 0)", "distance_to_the_next_valence_band_eV": 0.07}, "ground_state": {"method": "r²SCAN", "program": "dft", "energy_above_hull_meV_per_atom": 116, "magnetic_order": "none"}, "run_times": {"this_property": ["r²SCAN single point with band energies, 5 runs (16 atoms, 36 k-points): from 16 s (bands at 42 k-points) to 94 s (bands at 251 k-points) on 16 vCPUs, summing to 3.9 min.", "r²SCAN single point with band energies (16 atoms, 36 k-points, bands at 37 k-points): 56 s on 4 vCPUs (Intel Xeon).", "BoltzTraP2, band interpolation and Boltzmann transport (16 atoms, 5 bands, 508 irreducible k-points): 14 s on 4 vCPUs (AMD EPYC).", "Together these used 67 vCPU-minutes."]}}